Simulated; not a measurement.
{"material": "amorphous SiO₂/largely crystalline HfO₂ with an oxide layer of 50% Rb and 50% Tb", "family": "dipole layers between amorphous silica and largely crystalline hafnia", "design": {"dopant": "Rb", "codopant": "Tb", "share": 50}, "added_cations_1e14_per_cm2": {"Rb": 3.63, "Tb": 3.63}, "method": "Learned potentials made this structure. NEP89 quenched the two films, and PET-MAD relaxed them, and then, with every mass set to 25 u, melted the middle of the stack at 5000 K, held it at 3200 K for 4.5 ps, cooled it to 1400 K in 9 ps and then to 100 K, and relaxed it. r²SCAN in our DFT code at 500 eV (PAW, Γ point, dipole correction) then relaxed it for up to 12 steps, towards 0.12 eV/Å. Atoms tagged 0 stayed where the potentials put them, and those tagged 2 moved as one body. The undoped stacks' and crystalline oxides' values were calculated beforehand in our DFT code, with the same PAW files. A threshold shift is the vacuum step of a blank, which is the same stack with a layer of HfO₂, less this stack's. The learned potential is poor for open 4f shells, so it melted Y in place of Tb, and only the DFT relaxation tells the two apart. There Tb is trivalent, with its 4f electrons held in the core, so their levels are left out of the gap.", "check_against_measurements": "This method missed its check: for six elements, differences between mean shifts were 0.32 V off, where 0.25 was allowed and predicting no change gives 0.44. That supports a large change's direction, and not its size. The other quantities are unchecked. No measured shift was compared for Rb. No measured shift was compared for Tb.", "limits": "There is no silicon channel, gate metal or fixed charge, and the layer was put at the interface by hand. The potentials have no explicit long-range electrostatics. PET-MAD's energies favour large dipoles more than r²SCAN's do, so it probably exaggerates differences between layers. The slab's free faces can set its gap. The melt's height is fixed by an assumed volume for each oxide, which the added thickness mostly repeats.", "note": "This is one small glass. Its step scatters from glass to glass by 0.6 to 1.2 V, depending on the layer, so only the mean of many is a prediction. A state's shares are as our DFT code divides it among the atoms, and another division would give other shares.", "caution": "Some of these results are doubtful; see the notes after them.", "zero_of_the_shifts": "The blank only adds HfO₂ to HfO₂, which should shift nothing, yet its vacuum step lies 0.26 ± 0.05 V from that of the stack with no layer, for an unknown cause. So the zero of these shifts is unsure by about that much, and those from the blank were mostly more negative than the measured ones.", "threshold_shift_of_all_cells_V": {"mean": -1.155, "standard_error": 0.095, "cells": 125, "mean_from_the_stack_with_no_layer": -0.887}, "r2SCAN": {"vacuum_step_hafnia_less_silica_eV": 1.231, "slab_gap_eV": 1.625, "highest_filled_state_shares": {"O": 0.94, "Si": 0.0, "Hf": 0.03, "Rb": 0.01, "Tb": 0.02}, "lowest_empty_state_shares": {"O": 0.46, "Si": 0.54, "Hf": 0.0, "Rb": 0.0, "Tb": 0.0}, "threshold_shift_V": -2.751, "largest_force_left_eV_per_angstrom": 0.078, "dopants": {"Rb": {"effective_coordination_number": 5.0, "oxygen_bond_angstrom": 2.956, "share_of_its_oxygens_on_Si": 0.5, "share_of_its_oxygens_on_Hf": 0.5}, "Tb": {"effective_coordination_number": 5.52, "oxygen_bond_angstrom": 2.26, "share_of_its_oxygens_on_Si": 0.22, "share_of_its_oxygens_on_Hf": 0.72}}, "Si_O_Si_bridges": 44, "oxygens_on_one_Si": 7, "O_O_bonds": 0}, "structure_from_the_learned_potentials": {"cell_angstrom": [10.5, 10.5, 30.0], "elements": "O Si O Si O O O Si O O Si Si O O Si Si O Si O Si O O O O O O Si O O Si Si O Si O O O O O O O O O Si O Si Si Si Si O O O O O O O O Si Si O O O O Si Si O O Si O O O O Si O O Hf O Hf O O O O O O O Hf Hf O Hf O O O O O O O O O O O Hf O Hf O O O Hf Hf O Hf O Hf O O O O Hf O O O O O Hf Hf Hf O Hf O Hf O O O O O Hf Hf O Hf Hf Hf O Hf O Hf O Rb O O O Rb Tb O O Tb O O O Rb Rb Tb Tb", "tags": "1001101011100111000101100011100111001000000110010111100010001011001111101211211111111112221221112222222121112221222121212221111122212112222111221111111111111111", "positions_angstrom": [[7.384, 2.273, 14.577], [8.084, 5.656, 6.889], [2.458, 1.23, 8.085], [0.726, 1.521, 12.436], [4.177, 6.32, 10.254], [4.621, 7.228, 5.794], [2.578, 2.864, 10.1], [8.967, 0.831, 7.473], [3.79, 6.7, 12.859], [6.922, 9.113, 11.298], [2.996, 3.304, 11.58], [7.81, 8.662, 7.09], [7.625, 8.585, 8.723], [8.166, 6.552, 10.937], [3.105, 6.264, 11.499], [6.643, 9.225, 9.764], [8.011, 5.58, 8.517], [2.859, 3.557, 6.056], [8.404, 7.239, 6.562], [8.263, 6.558, 12.618], [5.014, 1.647, 7.531], [9.117, 8.004, 12.78], [9.991, 2.632, 12.296], [6.356, 9.006, 6.458], [0.539, 3.223, 8.253], [4.599, 8.04, 8.257], [6.02, 2.544, 11.593], [9.402, 4.336, 10.421], [5.084, 4.688, 14.308], [5.016, 5.669, 6.208], [3.93, 6.607, 8.683], [5.983, 1.248, 12.554], [1.237, 7.389, 9.525], [2.464, 4.812, 11.735], [9.648, 1.973, 6.524], [4.716, 5.544, 7.786], [0.894, 0.729, 10.958], [10.43, 6.488, 9.241], [6.643, 5.344, 6.124], [5.637, 10.237, 9.047], [2.336, 6.854, 8.441], [2.965, 3.714, 7.667], [6.07, 1.26, 8.678], [7.389, 3.378, 11.834], [4.099, 5.974, 14.349], [10.417, 3.417, 6.734], [4.815, 8.59, 6.728], [8.444, 9.333, 12.138], [9.85, 0.458, 8.767], [9.352, 9.693, 10.872], [8.115, 10.455, 13.22], [2.16, 2.369, 12.586], [1.855, 7.22, 11.035], [3.967, 4.629, 5.461], [7.546, 1.38, 8.031], [0.984, 8.976, 9.333], [6.89, 0.917, 13.894], [3.644, 0.997, 6.943], [3.87, 9.921, 6.513], [9.304, 4.615, 6.504], [4.6, 3.306, 11.771], [1.226, 3.705, 5.752], [9.025, 5.772, 9.778], [8.969, 3.811, 11.907], [8.76, 9.914, 6.685], [3.258, 1.998, 5.696], [0.104, 10.219, 9.98], [6.215, 10.408, 14.961], [6.027, 2.096, 10.024], [7.073, 6.802, 13.613], [0.583, 0.6, 13.686], [2.073, 2.758, 8.619], [1.668, 0.003, 20.239], [3.218, 9.093, 22.717], [8.617, 3.763, 18.854], [4.954, 7.684, 20.962], [1.466, 7.979, 23.003], [1.407, 7.759, 20.832], [8.35, 8.439, 16.522], [4.987, 2.316, 16.006], [6.816, 10.239, 18.983], [8.621, 5.082, 20.602], [4.938, 2.54, 20.866], [2.888, 5.3, 18.616], [3.342, 1.161, 20.264], [3.158, 6.432, 20.447], [3.852, 0.094, 18.586], [10.217, 0.066, 24.106], [8.466, 4.163, 24.532], [4.964, 4.163, 24.539], [10.44, 2.451, 18.75], [8.468, 1.357, 24.481], [1.469, 9.417, 24.53], [3.28, 7.931, 19.079], [6.79, 4.541, 19.224], [1.451, 5.191, 20.774], [10.216, 9.093, 22.716], [8.465, 9.415, 24.532], [4.966, 6.606, 24.482], [3.218, 5.313, 24.108], [10.214, 1.316, 22.521], [3.218, 0.062, 24.108], [1.463, 6.607, 24.475], [8.444, 2.106, 20.499], [1.462, 1.359, 24.478], [10.417, 1.148, 20.27], [10.185, 6.351, 20.42], [10.293, 4.943, 18.699], [6.717, 0.064, 24.108], [3.219, 3.843, 22.717], [8.465, 2.728, 23.006], [3.132, 2.699, 18.832], [6.712, 3.844, 22.718], [3.218, 1.316, 22.526], [4.967, 9.414, 24.535], [1.479, 3.872, 19.285], [6.711, 6.567, 22.526], [1.771, 8.441, 17.03], [6.714, 9.095, 22.716], [1.479, 2.488, 20.862], [10.216, 6.565, 22.522], [8.465, 7.978, 23.006], [6.715, 5.312, 24.11], [1.305, 8.864, 18.915], [4.8, 5.239, 20.439], [6.228, 3.741, 15.744], [5.159, 4.866, 17.098], [5.098, 8.95, 19.322], [1.469, 4.165, 24.532], [3.218, 6.566, 22.524], [4.97, 1.357, 24.484], [4.981, 10.446, 20.798], [8.468, 6.604, 24.476], [4.858, 3.955, 18.838], [6.757, 6.157, 20.467], [10.218, 3.841, 22.716], [4.966, 7.976, 23.007], [1.468, 2.727, 23.004], [10.217, 5.313, 24.105], [8.493, 7.654, 20.86], [6.495, 1.275, 20.327], [5.183, 8.787, 17.187], [4.966, 2.726, 23.008], [6.715, 1.318, 22.524], [1.651, 8.654, 14.089], [10.035, 10.164, 18.977], [2.703, 5.769, 15.162], [4.725, 7.222, 15.155], [2.519, 3.01, 15.411], [8.39, 8.661, 18.626], [6.043, 2.192, 18.579], [10.31, 7.528, 18.787], [6.602, 8.259, 15.371], [9.065, 5.133, 12.902], [8.013, 3.774, 16.95], [6.559, 7.435, 18.984], [9.591, 0.911, 16.058], [10.146, 6.245, 16.192], [5.412, 0.565, 17.118], [3.517, 7.044, 16.996]]}, "structure_after_r2SCAN": {"cell_angstrom": [10.5, 10.5, 30.0], "elements": "O Si O Si O O O Si O O Si Si O O Si Si O Si O Si O O O O O O Si O O Si Si O Si O O O O O O O O O Si O Si Si Si Si O O O O O O O O Si Si O O O O Si Si O O Si O O O O Si O O Hf O Hf O O O O O O O Hf Hf O Hf O O O O O O O O O O O Hf O Hf O O O Hf Hf O Hf O Hf O O O O Hf O O O O O Hf Hf Hf O Hf O Hf O O O O O Hf Hf O Hf Hf Hf O Hf O Hf O Rb O O O Rb Tb O O Tb O O O Rb Rb Tb Tb", "tags": "1001101011100111000101100011100111001000000110010111100010001011001111101211211111111112221221112222222121112221222121212221111122212112222111221111111111111111", "positions_angstrom": [[7.302, 2.116, 14.545], [8.084, 5.656, 6.889], [2.458, 1.23, 8.085], [0.682, 1.492, 12.44], [4.175, 6.29, 10.236], [4.621, 7.228, 5.794], [2.573, 2.793, 10.093], [8.967, 0.831, 7.473], [3.796, 6.582, 12.822], [6.907, 9.052, 11.282], [2.957, 3.267, 11.577], [7.81, 8.662, 7.09], [7.625, 8.585, 8.723], [8.164, 6.536, 10.898], [3.086, 6.214, 11.47], [6.62, 9.198, 9.761], [8.011, 5.58, 8.517], [2.859, 3.557, 6.056], [8.404, 7.239, 6.562], [8.235, 6.522, 12.573], [5.014, 1.647, 7.531], [9.122, 7.94, 12.752], [9.942, 2.588, 12.275], [6.356, 9.006, 6.458], [0.539, 3.223, 8.253], [4.599, 8.04, 8.257], [5.987, 2.521, 11.583], [9.382, 4.304, 10.403], [5.1, 4.535, 14.198], [5.016, 5.669, 6.208], [3.93, 6.607, 8.683], [5.949, 1.174, 12.463], [1.236, 7.391, 9.528], [2.399, 4.774, 11.626], [9.648, 1.973, 6.524], [4.716, 5.544, 7.786], [0.861, 0.713, 10.957], [10.43, 6.488, 9.241], [6.643, 5.344, 6.124], [5.637, 10.237, 9.047], [2.336, 6.854, 8.441], [2.965, 3.714, 7.667], [6.07, 1.26, 8.678], [7.35, 3.362, 11.822], [4.062, 5.77, 14.281], [10.417, 3.417, 6.734], [4.815, 8.59, 6.728], [8.433, 9.265, 12.125], [9.85, 0.458, 8.767], [9.327, 9.643, 10.847], [8.083, 10.39, 13.186], [2.102, 2.356, 12.582], [1.866, 7.215, 11.022], [3.967, 4.629, 5.461], [7.546, 1.38, 8.031], [0.984, 8.976, 9.333], [6.801, 0.79, 13.832], [3.644, 0.997, 6.943], [3.87, 9.921, 6.513], [9.304, 4.615, 6.504], [4.557, 3.269, 11.744], [1.226, 3.705, 5.752], [9.035, 5.751, 9.776], [8.932, 3.778, 11.895], [8.76, 9.914, 6.685], [3.258, 1.998, 5.696], [0.081, 10.2, 9.987], [6.068, 10.238, 14.806], [6.016, 2.126, 9.993], [6.985, 6.786, 13.47], [0.546, 0.549, 13.672], [2.073, 2.758, 8.619], [1.508, -0.212, 20.146], [3.065, 8.877, 22.596], [8.482, 3.56, 18.777], [4.82, 7.47, 20.84], [1.313, 7.762, 22.882], [1.264, 7.554, 20.704], [8.277, 8.302, 16.404], [4.811, 2.108, 15.823], [6.667, 10.038, 18.877], [8.491, 4.883, 20.464], [4.776, 2.336, 20.728], [2.745, 5.071, 18.516], [3.172, 0.945, 20.162], [3.003, 6.216, 20.35], [3.65, -0.151, 18.485], [10.064, -0.15, 23.985], [8.312, 3.947, 24.411], [4.811, 3.946, 24.418], [10.29, 2.236, 18.636], [8.315, 1.141, 24.36], [1.315, 9.201, 24.409], [3.146, 7.713, 18.981], [6.623, 4.258, 19.194], [1.3, 4.978, 20.67], [10.062, 8.877, 22.596], [8.312, 9.199, 24.411], [4.812, 6.39, 24.361], [3.064, 5.097, 23.987], [10.06, 1.1, 22.4], [3.065, -0.154, 23.988], [1.31, 6.391, 24.354], [8.291, 1.896, 20.372], [1.309, 1.142, 24.357], [10.264, 0.935, 20.166], [10.051, 6.156, 20.302], [10.166, 4.742, 18.573], [6.563, -0.152, 23.987], [3.066, 3.627, 22.596], [8.311, 2.511, 22.885], [2.962, 2.467, 18.711], [6.559, 3.628, 22.597], [3.065, 1.1, 22.405], [4.814, 9.198, 24.414], [1.32, 3.66, 19.188], [6.558, 6.351, 22.405], [1.668, 8.22, 16.916], [6.56, 8.879, 22.595], [1.324, 2.265, 20.739], [10.063, 6.349, 22.401], [8.312, 7.762, 22.885], [6.562, 5.096, 23.989], [1.187, 8.667, 18.813], [4.638, 5.032, 20.354], [6.086, 3.534, 15.708], [4.999, 4.635, 17.031], [4.958, 8.736, 19.225], [1.316, 3.949, 24.411], [3.064, 6.35, 22.403], [4.816, 1.141, 24.363], [4.828, 10.244, 20.675], [8.314, 6.388, 24.355], [4.689, 3.725, 18.792], [6.605, 5.934, 20.36], [10.064, 3.625, 22.596], [4.813, 7.76, 22.886], [1.315, 2.511, 22.883], [10.064, 5.097, 23.984], [8.346, 7.446, 20.725], [6.339, 1.073, 20.212], [5.06, 8.589, 17.083], [4.812, 2.51, 22.888], [6.562, 1.102, 22.403], [1.828, 8.662, 14.14], [9.901, 9.966, 18.859], [2.642, 5.515, 15.02], [4.647, 7.001, 15.123], [2.302, 2.841, 15.5], [8.251, 8.455, 18.538], [5.852, 1.96, 18.444], [10.195, 7.334, 18.665], [6.487, 8.117, 15.311], [9.041, 5.106, 12.871], [7.852, 3.61, 16.885], [6.404, 7.193, 18.852], [9.463, 0.655, 16.06], [10.109, 6.157, 16.112], [5.205, 0.371, 17.021], [3.412, 6.772, 16.94]]}, "notes_on_the_results": {"known_limit": "Where our DFT code holds a lanthanide's 4f shell in the core, it uses pslibrary's PAW files with an added f projector. That projector was set by agreement with VASP, so a repeat in VASP isn't wholly independent. "}, "run_times": ["melt and quench of 2 cells with the learned potential PET-MAD, 64 runs (160 atoms): 2,003 to 4,885 s each on 4 vCPUs (AMD EPYC, Intel Xeon).", "r²SCAN relaxation in our DFT code, 125 runs (160 atoms): 117 to 984 s each on 16 vCPUs (AMD EPYC, Intel Xeon).", "HSE06 single point in our DFT code, 4 runs (160 atoms): 508 to 634 s each on 16 vCPUs (AMD EPYC)."]}